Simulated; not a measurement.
{"formula": "C8H6N2S6", "space_group": "P2_1/c", "property": "electric field gradients and quadrupole couplings", "method": {"name": "r²SCAN+rVV10", "program": "dft", "known_error": "In our tests on 74 crystals, 83 quadrupole couplings of various elements lay typically 10% from the measured ones, and within 25% four times in five, though small ones can be far off."}, "notes": ["The gradients are for atoms at rest. Vzz is the tensor's principal value of largest size. A coupling is the size of eQVzz/h, for the isotope's tabulated quadrupole moment Q (Stone, IAEA, INDC(NDS)-0833, 2021). A site's number counts its element's sites in the structure's order.", "Our tests had no ²H, and no ¹⁴N in a molecule. Where water or a CH₃, NH₃ or NH₄ group turns, a measured coupling is an average, and can be far smaller."], "caution": "Some of these results are doubtful; see the notes after them.", "structure": {"cell": {"a": 3.989, "b": 9.927, "c": 14.789, "beta": 95.4}, "sites": [["C", "4e", 0.0181, 0.1851, 0.4629], ["C", "4e", 0.0478, 0.0398, 0.4653], ["C", "4e", 0.1404, 0.1183, 0.8698], ["C", "4e", 0.2609, 0.1455, 0.3285], ["H", "4e", 0.1175, 0.5804, 0.6367], ["H", "4e", 0.2571, 0.1002, 0.8075], ["H", "4e", 0.2801, 0.0682, 0.9272], ["N", "4e", 0.1402, 0.2375, 0.3864], ["S", "4e", 0.1388, 0.7218, 0.4587], ["S", "4e", 0.2195, 0.5194, 0.8691], ["S", "4e", 0.4268, 0.1767, 0.2332]], "relaxed_in": "r²SCAN+rVV10", "starting_structure": "a measured one from the Crystallography Open Database"}, "values": {"sites": {"C1": {"Vzz_1e21_V_per_m2": -2.18, "asymmetry": 0.93}, "C2": {"Vzz_1e21_V_per_m2": -1.69, "asymmetry": 0.17}, "C3": {"Vzz_1e21_V_per_m2": 4.05, "asymmetry": 0.19}, "C4": {"Vzz_1e21_V_per_m2": -2.12, "asymmetry": 0.99}, "H1": {"Vzz_1e21_V_per_m2": 2.73, "asymmetry": 0.08, "isotope": "2H", "quadrupole_coupling_size_MHz": 0.189, "highest_NQR_line_MHz": 0.146}, "H2": {"Vzz_1e21_V_per_m2": 2.71, "asymmetry": 0.07, "isotope": "2H", "quadrupole_coupling_size_MHz": 0.187, "highest_NQR_line_MHz": 0.144}, "H3": {"Vzz_1e21_V_per_m2": 2.73, "asymmetry": 0.08, "isotope": "2H", "quadrupole_coupling_size_MHz": 0.188, "highest_NQR_line_MHz": 0.145}, "N": {"Vzz_1e21_V_per_m2": -5.58, "asymmetry": 0.14, "Vzz_axis": "at 90° to its shortest bond (to C)", "isotope": "14N", "quadrupole_coupling_size_MHz": 2.76, "highest_NQR_line_MHz": 2.17}, "S1": {"Vzz_1e21_V_per_m2": -21.1, "asymmetry": 0.42, "isotope": "33S", "quadrupole_coupling_size_MHz": 35.5, "highest_NQR_line_MHz": 18.3}, "S2": {"Vzz_1e21_V_per_m2": 17.9, "asymmetry": 0.82, "isotope": "33S", "quadrupole_coupling_size_MHz": 30.1, "highest_NQR_line_MHz": 16.7}, "S3": {"Vzz_1e21_V_per_m2": -21.6, "asymmetry": 0.49, "isotope": "33S", "quadrupole_coupling_size_MHz": 36.2, "highest_NQR_line_MHz": 18.8}}}, "ground_state": {"method": "r²SCAN+rVV10", "program": "dft", "energy_above_hull_meV_per_atom": 220, "magnetic_order": "none"}, "notes_on_the_results": {"notes": ["Among the atoms of N, Vzz lies along 2 different directions.", "By Löwdin's projections, N's p orbital along the axis of Vzz holds 1.46 electrons, and the two across it 1.19 each on average. These counts move charge from anions to cations, so they compare only between sites with like neighbours, and to about 0.03 electron. In our tests such counts followed large changes of a gradient, but not always those of about 10%.", "Where the asymmetry is near 1, Vzz's sign and axis say little.", "The remaining notes are on the crystal's structure and ground state.", "In our tests on crystals of molecules, so narrow a gap in r²SCAN+rVV10 was typically 25 to 40% narrower than HSE06's, which may itself be too narrow."]}, "run_times": {"this_property": ["r²SCAN+rVV10 single point with electric field gradients (44 atoms, 72 k-points): 14 s on 16 vCPUs (AMD EPYC).", "r²SCAN+rVV10 single point (44 atoms, 72 k-points): 21 s on 16 vCPUs (AMD EPYC).", "Together these used 9.3 vCPU-minutes."]}}